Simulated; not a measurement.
{"material": "amorphous SiO₂/largely crystalline HfO₂ with an oxide layer of 50% Ce and 50% Y", "family": "dipole layers between amorphous silica and largely crystalline hafnia", "design": {"dopant": "Y", "codopant": "Ce", "share": 50}, "added_cations_1e14_per_cm2": {"Ce": 3.63, "Y": 3.63}, "method": "Learned potentials made this structure. NEP89 quenched the two films, and PET-MAD relaxed them, and then, with every mass set to 25 u, melted the middle of the stack at 5000 K, held it at 3200 K for 4.5 ps, cooled it to 1400 K in 9 ps and then to 100 K, and relaxed it. r²SCAN at 500 eV (PAW, Γ point, dipole correction) then relaxed it for up to 12 steps, towards 0.12 eV/Å. Atoms tagged 0 stayed where the potentials put them, and those tagged 2 moved as one body. The undoped stacks' and crystalline oxides' values were calculated beforehand in the DFT code, with the same PAW files. A threshold shift is the vacuum step of a blank, which is the same stack with a layer of HfO₂, less this stack's.", "check_against_measurements": "This method missed its check: for six elements, differences between mean shifts were 0.32 V off, where 0.25 was allowed and predicting no change gives 0.44. That supports a large change's direction, and not its size. The other quantities are unchecked. No measured shift was compared for Ce. Measured with Y alone, in other stacks: −0.14 V for 0.1 nm of its oxide, and −0.22 V for 0.7 nm (Zheng et al., IEEE Transactions on Electron Devices, 2022).", "limits": "There is no silicon channel, gate metal or fixed charge, and the layer was put at the interface by hand. The potentials have no explicit long-range electrostatics. PET-MAD's energies favour large dipoles more than r²SCAN's do, so it probably exaggerates differences between layers. The slab's free faces can set its gap. The melt's height is fixed by an assumed volume for each oxide, which the added thickness mostly repeats.", "note": "This is one small glass. Its step scatters from glass to glass by 0.6 to 1.2 V, depending on the layer, so only the mean of many is a prediction. A state's shares are as the DFT code divides it among the atoms, and another division would give other shares.", "zero_of_the_shifts": "The blank only adds HfO₂ to HfO₂, which should shift nothing, yet its vacuum step lies 0.26 ± 0.05 V from that of the stack with no layer, for an unknown cause. So the zero of these shifts is unsure by about that much, and those from the blank were mostly more negative than the measured ones.", "threshold_shift_of_all_cells_V": {"mean": -0.413, "standard_error": 0.062, "cells": 125, "mean_from_the_stack_with_no_layer": -0.145}, "r2SCAN": {"vacuum_step_hafnia_less_silica_eV": -2.005, "slab_gap_eV": 1.589, "highest_filled_state_shares": {"O": 0.94, "Si": 0.02, "Hf": 0.0, "Y": 0.03, "Ce": 0.01}, "lowest_empty_state_shares": {"O": 0.03, "Si": 0.0, "Hf": 0.0, "Y": 0.0, "Ce": 0.97}, "threshold_shift_V": 0.543, "largest_force_left_eV_per_angstrom": 0.709, "dopants": {"Ce": {"effective_coordination_number": 4.55, "oxygen_bond_angstrom": 2.227, "share_of_its_oxygens_on_Si": 0.6, "share_of_its_oxygens_on_Hf": 0.2}, "Y": {"effective_coordination_number": 5.21, "oxygen_bond_angstrom": 2.24, "share_of_its_oxygens_on_Si": 0.53, "share_of_its_oxygens_on_Hf": 0.42}}, "Si_O_Si_bridges": 39, "oxygens_on_one_Si": 18, "O_O_bonds": 0}, "structure_from_the_learned_potentials": {"cell_angstrom": [10.5, 10.5, 29.0], "elements": "O Si O O O O O O O O O O O Si Si Si O O Si Si O O O O Si Si O Si Si O Si O Si O O O O Si O Si Si O O O Si O O O O O Si O O O O O O O Si O Si O Si O O Si Si Si Si O O O Hf O O Hf Hf O O O O O O O O O O O O Hf O O O Hf O Hf O O O O O O Hf O Hf O O Hf Hf Hf O O Hf O O O Hf Hf O O O O Hf O Hf Hf O Hf O Hf O Hf O O Hf Hf O O O Hf O O O Hf O O Y O Y Y O Ce O Ce O Ce O O O Ce O O O O Y O", "tags": "0110011100010000110011011111000110010011100000101001011000011110001100111112112222211121222111121121222111221121222211221121212211222112221112121111111111111111111111", "positions_angstrom": [[9.02, 7.674, 6.062], [6.298, 5.45, 16.818], [3.481, 7.732, 10.701], [6.569, 7.898, 8.671], [5.704, 0.952, 7.713], [4.316, 3.102, 16.695], [3.384, 9.29, 12.932], [2.752, 1.507, 9.937], [7.184, 9.766, 6.124], [5.627, 4.313, 5.496], [6.888, 3.154, 7.38], [10.295, 1.392, 10.473], [9.786, 10.264, 6.021], [10.114, 6.482, 6.4], [3.222, 9.884, 6.342], [6.782, 3.162, 5.752], [7.546, 6.797, 13.521], [0.039, 5.762, 13.074], [4.653, 4.762, 6.761], [9.652, 3.538, 6.036], [5.598, 5.604, 10.234], [0.954, 7.111, 10.728], [3.261, 10.345, 7.894], [5.856, 2.856, 9.724], [3.611, 7.795, 12.349], [2.12, 7.799, 9.807], [1.714, 9.449, 9.764], [6.306, 7.781, 13.447], [9.175, 4.836, 8.658], [6.327, 1.685, 5.261], [5.993, 0.391, 6.189], [6.916, 10.192, 10.061], [4.371, 3.849, 15.272], [0.166, 2.249, 5.895], [3.303, 5.57, 6.337], [4.907, 7.053, 12.946], [5.41, 5.811, 7.727], [2.508, 6.942, 6.754], [5.819, 0.948, 12.297], [5.5, 4.053, 10.809], [7.687, 8.918, 9.374], [2.224, 7.022, 8.346], [3.272, 8.268, 6.261], [9.987, 6.098, 7.992], [8.67, 9.215, 6.552], [1.891, 0.118, 5.72], [8.723, 8.452, 10.527], [4.352, 3.371, 7.598], [6.452, 8.882, 12.241], [10.084, 5.055, 5.589], [0.534, 0.724, 6.424], [9.514, 4.123, 10.065], [1.067, 7.062, 6.042], [0.928, 10.026, 15.274], [6.511, 3.84, 12.038], [8.748, 9.251, 8.174], [8.274, 3.358, 5.18], [9.363, 3.619, 7.619], [5.638, 2.512, 8.186], [2.355, 2.046, 12.57], [6.84, 10.34, 11.714], [2.333, 6.97, 12.993], [10.28, 2.969, 10.907], [4.597, 10.316, 5.621], [0.81, 0.624, 8.053], [6.348, 6.304, 8.927], [2.634, 2.704, 11.103], [0.798, 6.992, 12.388], [2.168, 0.381, 8.943], [7.698, 5.417, 8.922], [6.105, 8.551, 14.849], [3.927, 3.674, 11.131], [0.293, 7.83, 18.196], [0.506, 2.181, 15.76], [8.992, 8.842, 18.08], [2.125, 0.719, 23.387], [2.075, 10.264, 19.674], [9.467, 6.424, 18.797], [3.874, 7.118, 23.819], [3.874, 9.925, 23.76], [7.373, 9.927, 23.767], [7.376, 1.868, 23.818], [3.875, 4.675, 23.765], [0.367, 0.925, 19.766], [5.458, 1.051, 18.008], [5.551, 6.352, 18.005], [9.115, 4.722, 21.811], [0.26, 4.827, 15.677], [9.124, 7.443, 22.004], [9.124, 0.721, 23.39], [5.623, 9.97, 21.806], [2.146, 1.106, 18.003], [0.396, 3.955, 20.199], [5.64, 10.244, 19.679], [0.615, 7.243, 16.291], [2.125, 5.97, 23.392], [0.38, 8.83, 20.077], [9.32, 3.479, 18.105], [9.114, 9.97, 21.805], [3.855, 10.479, 15.412], [7.373, 4.678, 23.773], [5.624, 4.722, 21.81], [5.626, 0.72, 23.391], [3.316, 6.998, 16.538], [5.722, 4.888, 19.696], [7.073, 1.406, 15.592], [3.874, 1.866, 23.817], [0.376, 3.306, 22.292], [0.328, 2.12, 17.734], [2.228, 4.777, 19.731], [2.122, 4.717, 21.809], [7.352, 8.795, 20.152], [3.877, 8.555, 22.288], [2.126, 2.191, 22.0], [5.625, 7.443, 22.006], [2.122, 9.966, 21.804], [3.815, 7.555, 18.465], [9.013, 4.663, 19.679], [0.372, 9.925, 23.757], [0.376, 7.118, 23.817], [7.4, 0.799, 19.629], [2.011, 3.821, 17.944], [0.375, 8.555, 22.287], [7.634, 6.351, 16.658], [7.375, 3.311, 22.294], [9.144, 10.315, 19.594], [7.376, 7.119, 23.82], [3.876, 3.306, 22.291], [3.848, 0.794, 19.933], [1.882, 5.511, 16.542], [0.376, 1.866, 23.816], [9.123, 5.972, 23.395], [5.627, 2.193, 22.005], [3.876, 8.783, 20.128], [7.5, 7.521, 18.554], [5.626, 5.971, 23.395], [9.125, 2.194, 22.003], [0.374, 4.676, 23.762], [2.168, 8.91, 18.103], [3.765, 2.158, 18.308], [3.934, 6.023, 19.838], [2.125, 7.44, 22.002], [1.31, 3.571, 10.809], [7.374, 8.56, 22.291], [3.935, 3.499, 19.934], [7.301, 6.075, 19.929], [9.042, 6.083, 14.772], [7.31, 3.542, 20.181], [3.967, 0.876, 13.428], [5.815, 10.165, 16.134], [8.292, 0.337, 12.296], [2.278, 8.833, 15.234], [6.498, 4.165, 17.822], [7.305, 2.597, 13.594], [5.668, 8.844, 18.113], [10.04, 9.91, 11.35], [9.298, 0.868, 17.772], [5.479, 5.071, 15.5], [1.753, 6.355, 18.588], [0.603, 3.414, 14.122], [4.895, 2.838, 14.152], [0.183, 8.45, 12.829], [8.451, 3.934, 14.619], [9.761, 2.917, 12.458], [7.497, 2.139, 17.678], [2.86, 4.461, 15.054]]}, "structure_after_r2SCAN": {"cell_angstrom": [10.5, 10.5, 29.0], "elements": "O Si O O O O O O O O O O O Si Si Si O O Si Si O O O O Si Si O Si Si O Si O Si O O O O Si O Si Si O O O Si O O O O O Si O O O O O O O Si O Si O Si O O Si Si Si Si O O O Hf O O Hf Hf O O O O O O O O O O O O Hf O O O Hf O Hf O O O O O O Hf O Hf O O Hf Hf Hf O O Hf O O O Hf Hf O O O O Hf O Hf Hf O Hf O Hf O Hf O O Hf Hf O O O Hf O O O Hf O O Y O Y Y O Ce O Ce O Ce O O O Ce O O O O Y O", "tags": "0110011100010000110011011111000110010011100000101001011000011110001100111112112222211121222111121121222111221121222211221121212211222112221112121111111111111111111111", "positions_angstrom": [[9.02, 7.674, 6.062], [6.43, 5.604, 16.346], [3.502, 7.619, 10.593], [6.569, 7.898, 8.671], [5.704, 0.952, 7.713], [4.483, 3.457, 16.528], [3.475, 9.232, 12.707], [2.809, 1.491, 9.924], [7.184, 9.766, 6.124], [5.627, 4.313, 5.496], [6.888, 3.154, 7.38], [10.252, 1.256, 10.405], [9.786, 10.264, 6.021], [10.114, 6.482, 6.4], [3.222, 9.884, 6.342], [6.782, 3.162, 5.752], [7.528, 6.736, 13.224], [0.211, 5.402, 12.72], [4.653, 4.762, 6.761], [9.652, 3.538, 6.036], [5.592, 5.66, 10.229], [0.945, 7.139, 10.666], [3.261, 10.345, 7.894], [5.839, 2.882, 9.725], [3.655, 7.701, 12.204], [2.122, 7.819, 9.759], [1.776, 9.454, 9.778], [6.291, 7.721, 13.232], [9.175, 4.836, 8.658], [6.327, 1.685, 5.261], [5.993, 0.391, 6.189], [6.909, 10.231, 9.99], [4.474, 3.93, 14.994], [0.166, 2.249, 5.895], [3.303, 5.57, 6.337], [4.884, 6.941, 12.867], [5.41, 5.811, 7.727], [2.508, 6.942, 6.754], [5.752, 0.882, 12.182], [5.434, 4.119, 10.743], [7.72, 8.936, 9.38], [2.224, 7.022, 8.346], [3.272, 8.268, 6.261], [9.987, 6.098, 7.992], [8.67, 9.215, 6.552], [1.891, 0.118, 5.72], [8.777, 8.575, 10.576], [4.352, 3.371, 7.598], [6.331, 8.773, 11.979], [10.084, 5.055, 5.589], [0.534, 0.724, 6.424], [9.372, 4.041, 10.051], [1.067, 7.062, 6.042], [1.036, 10.305, 13.496], [6.356, 3.899, 12.03], [8.748, 9.251, 8.174], [8.274, 3.358, 5.18], [9.363, 3.619, 7.619], [5.638, 2.512, 8.186], [2.306, 2.333, 12.423], [6.784, 10.274, 11.62], [2.294, 7.024, 12.913], [10.21, 2.844, 10.743], [4.597, 10.316, 5.621], [0.81, 0.624, 8.053], [6.348, 6.304, 8.927], [2.578, 2.821, 10.902], [0.792, 6.806, 12.241], [2.168, 0.381, 8.943], [7.698, 5.417, 8.922], [6.152, 8.57, 14.592], [3.814, 3.845, 10.908], [0.348, 8.011, 17.751], [0.64, 2.194, 15.582], [9.051, 9.031, 17.617], [2.181, 0.92, 22.926], [2.153, 10.421, 19.232], [9.496, 6.618, 18.365], [3.93, 7.319, 23.358], [3.93, 10.126, 23.299], [7.429, 10.128, 23.306], [7.432, 2.07, 23.357], [3.93, 4.877, 23.304], [0.43, 1.101, 19.409], [5.462, 1.189, 17.55], [5.613, 6.508, 17.476], [9.17, 4.923, 21.35], [0.339, 4.987, 15.398], [9.179, 7.645, 21.542], [9.179, 0.923, 22.929], [5.679, 10.171, 21.345], [2.22, 1.288, 17.646], [0.452, 4.085, 19.701], [5.69, 10.418, 19.222], [0.627, 7.522, 15.828], [2.18, 6.171, 22.931], [0.431, 9.015, 19.625], [9.351, 3.671, 17.679], [9.169, 10.172, 21.344], [3.647, 10.466, 15.087], [7.428, 4.879, 23.312], [5.679, 4.923, 21.349], [5.681, 0.922, 22.93], [3.315, 7.253, 16.027], [5.772, 5.075, 19.204], [7.146, 1.437, 15.276], [3.93, 2.067, 23.356], [0.431, 3.508, 21.83], [0.398, 2.353, 17.561], [2.298, 4.993, 19.292], [2.178, 4.919, 21.348], [7.412, 8.983, 19.682], [3.932, 8.757, 21.828], [2.181, 2.392, 21.539], [5.68, 7.644, 21.545], [2.178, 10.168, 21.343], [3.885, 7.772, 17.922], [9.031, 4.858, 19.22], [0.428, 10.127, 23.296], [0.431, 7.319, 23.356], [7.435, 0.979, 19.187], [2.122, 3.981, 17.551], [0.431, 8.756, 21.826], [7.743, 6.53, 16.192], [7.43, 3.513, 21.833], [9.188, 10.476, 19.157], [7.432, 7.321, 23.359], [3.931, 3.508, 21.83], [3.927, 0.992, 19.562], [1.988, 5.664, 16.117], [0.432, 2.068, 23.355], [9.179, 6.173, 22.934], [5.683, 2.395, 21.544], [3.904, 8.969, 19.639], [7.568, 7.697, 18.077], [5.681, 6.172, 22.934], [9.18, 2.396, 21.542], [0.429, 4.877, 23.302], [2.18, 9.108, 17.631], [3.82, 2.338, 17.966], [3.991, 6.23, 19.293], [2.18, 7.642, 21.541], [1.198, 3.501, 10.449], [7.43, 8.762, 21.83], [3.988, 3.709, 19.557], [7.314, 6.28, 19.48], [9.144, 6.182, 14.381], [7.346, 3.738, 19.734], [3.802, 0.935, 13.1], [5.736, 10.293, 15.677], [8.195, 0.216, 12.344], [2.047, 8.996, 14.637], [6.712, 4.391, 17.406], [7.326, 2.592, 13.377], [5.703, 9.013, 17.646], [10.106, 9.923, 11.632], [9.383, 1.072, 17.424], [5.659, 5.099, 15.028], [1.76, 6.52, 18.118], [0.514, 3.372, 13.922], [4.872, 2.709, 14.054], [-0.103, 7.945, 12.936], [8.613, 3.925, 14.359], [9.684, 2.753, 12.29], [7.548, 2.284, 17.279], [2.986, 4.552, 14.75]]}, "run_times": ["melt and quench of 2 cells with the learned potential PET-MAD, 64 runs (166 atoms): 2,122 to 6,489 s each on 4 vCPUs (AMD EPYC, Intel Xeon).", "r²SCAN relaxation, 128 runs (166 atoms): 437 to 18,633 s each on 16 vCPUs (AMD EPYC, Intel Xeon).", "HSE06 single point, 4 runs (166 atoms): 492 to 839 s each on 16 vCPUs (AMD EPYC)."]}